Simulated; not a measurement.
{"formula": "Sc2Co3Ru", "space_group": "P6_3/mmc", "property": "orbital make-up of the electronic states", "method": {"name": "r²SCAN, with Löwdin's projections of the states", "program": "our DFT code", "known_error": "In our tests on 61 crystals, our DFT code and VASP agreed within 0.05 eV on a centre and 1 point on a share nine times in ten, but another choice of orbitals often changes a share by 10 to 60% of itself, and typically moves a centre by 0.1 eV, or by 0.3 for an early metal's d and 0.7 for a metal's p."}, "notes": ["Our DFT code projects the states on free atoms' orbitals, made orthogonal by Löwdin's method, and our own script averages over energy, so counts and shares are approximate.", "A shell's centre is the mean energy of the middle 80% of its filled states, over all its element's atoms, and its marks are the means around their 10% and 90% points. Its count includes its share of the bonds, so a formally empty shell has one too.", "Energies are from the Fermi level, and states are counted down to −12 eV, or −17 for Sc 3d. A shell may have gaps between its marks, so its centre is a mean and needn't be a level. Weight in a distant band can pull a mark far out, and the centre too.", "Densities of states are of both spins, and are converged to about 5%, except beside narrow peaks and in dips. Those at the Fermi level are averaged over about 0.1 eV, so beside a steep edge they take in its tail.", "The rest of the states lies in shells that aren't named, such as most elements' outer s, or in no orbital, as between the atoms. Most metals' empty p shells aren't projected on, so their neighbours' counts and shares take in part of that weight.", "The d shell of Sc is wide enough to take in part of the neighbours' states, so its weight in the filled states and at the Fermi level can be too high.", "The remaining notes are on the crystal's structure and ground state.", "r²SCAN puts the magnetic metals Cr, Fe and Co too low in energy beside many of their compounds, so one that has been made can seem unstable, most of all where that element is among its competing phases.", "r²SCAN can give a metal moments that are too large, or that the real one lacks, and can choose the wrong order."], "values": {"filled_shells": {"Sc 3d": {"electrons_per_atom": 1.9, "centre_eV": -2.24, "lower_mark_eV": -4.4, "upper_mark_eV": -0.5}, "Co 3d": {"electrons_per_atom": 7.8, "centre_eV": -2.65, "lower_mark_eV": -4.3, "upper_mark_eV": -0.9}, "Ru 4d": {"electrons_per_atom": 7.5, "centre_eV": -2.65, "lower_mark_eV": -4.4, "upper_mark_eV": -0.9}}, "states_at_the_fermi_level_per_eV_per_atom": 0.81, "mean_states_per_eV_per_atom_in_ranges_from_the_fermi_level": {"−1.5 to 0 eV": 0.96, "−0.3 to 0 eV": 0.74, "0 to 0.3 eV": 0.97, "0 to 1.5 eV": 1.04}, "shares_at_the_fermi_level_percent": {"Co 3d": 58, "Sc 3d": 16, "Ru 4d": 15, "the rest": 10}, "states_at_the_fermi_level_per_eV_per_atom_of_its_element": {"Sc 3d": 0.4, "Co 3d": 0.94, "Ru 4d": 0.73}}, "structure": {"cell": {"a": 4.848, "c": 8.453}, "sites": [["Sc", "4f", "1/3", "2/3", 0.0654], ["Co", "6h", 0.8298, 0.6596, 0.25], ["Ru", "2a", 0, 0, 0]], "relaxed_in": "r²SCAN", "starting_structure": "a calculated one from the Open Quantum Materials Database"}, "ground_state": {"method": "r²SCAN", "program": "our DFT code", "energy_above_hull_meV_per_atom": 6, "magnetic_order": "ferromagnetic"}, "notes_on_the_results": {"notes": ["Within 1.5 eV of the Fermi level the density of states, per eV and atom and averaged over about 0.1 eV, is highest (1.65) at the lower end of that range. Within 1.5 eV of the Fermi level it is lowest (0.65) at −0.60 eV."]}, "run_times": {"this_property": ["Our DFT code, r²SCAN single point with density of states (12 atoms, 405 k-points, 2,048-point k-mesh for the density of states, spin-polarised): 41 s on 16 vCPUs (AMD EPYC)."]}}